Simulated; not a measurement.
{"formula": "Ag3GaAl4", "space_group": "Pmn2_1", "property": "electric field gradients and quadrupole couplings", "method": {"name": "r²SCAN", "program": "dft", "known_error": "In our tests on 74 crystals, 83 quadrupole couplings of various elements lay typically 10% from the measured ones, and within 25% four times in five, though small ones can be far off."}, "notes": ["The gradients are for atoms at rest. Vzz is the tensor's principal value of largest size. A coupling is the size of eQVzz/h, for the isotope's tabulated quadrupole moment Q (Stone, IAEA, INDC(NDS)-0833, 2021). A site's number counts its element's sites in the structure's order."], "caution": "Some of these results are doubtful; see the notes after them.", "values": {"sites": {"Ag1": {"Vzz_1e21_V_per_m2": -2.11, "asymmetry": 0.59}, "Ag2": {"Vzz_1e21_V_per_m2": -3.02, "asymmetry": 0.51}, "Ga": {"Vzz_1e21_V_per_m2": -3.93, "asymmetry": 0.46, "isotope": "69Ga", "quadrupole_coupling_size_MHz": 16.3, "highest_NQR_line_MHz": 8.42}, "Al1": {"Vzz_1e21_V_per_m2": -1.27, "asymmetry": 0.28, "Vzz_axis": "at 48° to its shortest bond (to Ag)", "isotope": "27Al", "quadrupole_coupling_size_MHz": 4.51, "highest_NQR_line_MHz": 1.33}, "Al2": {"Vzz_1e21_V_per_m2": -1.05, "asymmetry": 0.9, "Vzz_axis": "towards a neighbouring Ag", "isotope": "27Al", "quadrupole_coupling_size_MHz": 3.72, "highest_NQR_line_MHz": 0.999}, "Al3": {"Vzz_1e21_V_per_m2": 1.02, "asymmetry": 0.95, "Vzz_axis": "at 76° to its shortest bond (to Ag)", "isotope": "27Al", "quadrupole_coupling_size_MHz": 3.62, "highest_NQR_line_MHz": 0.964}}}, "structure": {"cell": {"a": 8.193, "b": 4.655, "c": 7.3}, "sites": [["Ag", "2a", 0, 0.1138, 0], ["Ag", "4b", 0.1993, 0.1395, 0.3334], ["Ga", "2a", 0, 0.6268, 0.2104], ["Al", "2a", 0, 0.1244, 0.6274], ["Al", "2a", 0, 0.6105, 0.8316], ["Al", "4b", 0.1896, 0.6314, 0.5165]], "relaxed_in": "r²SCAN", "starting_structure": "a calculated one from the Alexandria database"}, "ground_state": {"method": "r²SCAN", "program": "dft", "energy_above_hull_meV_per_atom": 106, "magnetic_order": "none"}, "notes_on_the_results": {"notes": ["By Löwdin's projections, Al1's p orbital along the axis of Vzz holds 0.79 electrons, and the two across it 0.72 each on average; Al2's p orbital along the axis of Vzz holds 0.86 electrons, and the two across it 0.77 each on average; Al3's p orbital along the axis of Vzz holds 0.66 electrons, and the two across it 0.77 each on average. These counts move charge from anions to cations, so they compare only between sites with like neighbours, and to about 0.03 electron. In our tests an imbalance of under 0.2 electron followed the gradient poorly.", "At Ag1, Ag2 and Ga, a coarser mesh of k-points may change the gradient by up to a quarter, or by 0.04 × 10²¹ V/m² where it is small.", "Where the asymmetry is near 1, Vzz's sign and axis say little.", "The remaining notes are on the crystal's structure and ground state.", "The crystal's relaxation began in space group P2_1 with 16 atoms in the primitive cell, and ended within 0.03 Å of the higher symmetry of space group Pmn2_1."]}, "run_times": {"this_property": ["r²SCAN single point with electric field gradients, 2 runs (16 atoms): 36 s (324 k-points) and 85 s (672 k-points) on 16 vCPUs (Intel Xeon).", "r²SCAN single point (16 atoms, 350 k-points): 54 s on 16 vCPUs (Intel Xeon).", "Together these used 47 vCPU-minutes."]}}